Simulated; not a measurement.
{"formula": "MnCr2V3(PO4)6", "space_group": "P1", "property": "band gap", "method": {"name": "HSE06, without phonons or spin–orbit coupling", "program": "dft", "known_error": "In our tests on 44 magnetic insulators of 3d metals, HSE06 missed the measured gap, mostly an edge of absorption, by 0.7 eV on average, and was usually too wide."}, "notes": ["Whether the gap is direct is judged in the zone of the magnetic cell, which is twice as large as the crystal's primitive cell and folds its bands.", "HSE06 can hold up moments and open a false gap in a compound that is really a metal, as many with one d electron or a mixed valence are.", "The remaining notes are on the crystal's structure and ground state.", "r²SCAN+U can choose the wrong magnetic order, or give one to a crystal that really has none.", "With a U, an order of the d orbitals can distort a crystal far more than it really does."], "caution": "The crystal's structure or ground state is in some doubt; see the notes after the results.", "structure": {"cell": {"a": 8.283, "b": 8.286, "c": 8.292, "alpha": 62.56, "beta": 62.38, "gamma": 62.4}, "sites": [["Mn", "1a", 0, 0, 0], ["Cr", "1a", 0.1482, 0.1469, 0.1483], ["Cr", "1a", 0.6474, 0.6439, 0.6484], ["V", "1a", 0.289, 0.2908, 0.2889], ["V", "1a", 0.5018, 0.4995, 0.5042], ["V", "1a", 0.7902, 0.7883, 0.7953], ["P", "1a", 0.101, 0.6937, 0.4006], ["P", "1a", 0.2004, 0.5954, 0.8989], ["P", "1a", 0.4005, 0.0994, 0.6957], ["P", "1a", 0.5979, 0.897, 0.2041], ["P", "1a", 0.6934, 0.3972, 0.1018], ["P", "1a", 0.9001, 0.2003, 0.5985], ["O", "1a", 0.0404, 0.6447, 0.8273], ["O", "1a", 0.0519, 0.2143, 0.3924], ["O", "1a", 0.0984, 0.8937, 0.2547], ["O", "1a", 0.1434, 0.5395, 0.3248], ["O", "1a", 0.1806, 0.7415, 0.9692], ["O", "1a", 0.2128, 0.3907, 0.0489], ["O", "1a", 0.2538, 0.0967, 0.8964], ["O", "1a", 0.2578, 0.6347, 0.4864], ["O", "1a", 0.3302, 0.139, 0.5404], ["O", "1a", 0.3933, 0.0491, 0.2137], ["O", "1a", 0.4054, 0.5711, 0.7397], ["O", "1a", 0.4862, 0.2564, 0.6384], ["O", "1a", 0.539, 0.3233, 0.1411], ["O", "1a", 0.5556, 0.8951, 0.713], ["O", "1a", 0.5718, 0.7373, 0.4076], ["O", "1a", 0.6335, 0.4836, 0.2583], ["O", "1a", 0.6507, 0.8239, 0.0436], ["O", "1a", 0.708, 0.5503, 0.8985], ["O", "1a", 0.7399, 0.4051, 0.5723], ["O", "1a", 0.7438, 0.9656, 0.1873], ["O", "1a", 0.8304, 0.0399, 0.6489], ["O", "1a", 0.8942, 0.2509, 0.0999], ["O", "1a", 0.8978, 0.7065, 0.5557], ["O", "1a", 0.9697, 0.1852, 0.7428]], "relaxed_in": "r²SCAN+U (U = 1.7 eV on Mn, 1 eV on Cr and 1 eV on V)", "starting_structure": "a calculated one from the Materials Project"}, "values": {"band_gap_eV": 1.6, "gap_type": "direct", "least_direct_gap_eV": 1.6, "sizes_of_the_largest_moments_within_atomic_spheres_μB": {"Mn": 4.11, "Cr": 2.56, "V": 1.5}}, "ground_state": {"method": "r²SCAN+U", "program": "dft", "energy_above_hull_meV_per_atom": 72, "band_gap_eV": 0.62, "magnetic_order": "antiferromagnetic", "kind_of_order_is_decided_in_this_method": false}, "notes_on_the_results": {"notes": ["The remaining notes are on the crystal's structure and ground state.", "The crystal's structure is within 0.1 Å of space group R3.", "The crystal's relaxation began in space group R3 with 36 atoms in the primitive cell, and didn't keep that symmetry.", "The magnetic order is undecided, since the lowest states are too close to rank with confidence."]}, "run_times": {"this_property": ["HSE06 single point with band energies (72 atoms, 8 k-points, bands at 7 k-points, spin-polarised): 7.8 min on 32 vCPUs (AMD EPYC)."]}}